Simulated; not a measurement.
{"formula": "Ba3CoO4", "space_group": "C2/c", "property": "band gap", "method": {"name": "HSE06, without phonons or spin–orbit coupling", "program": "dft", "known_error": "In our tests on 44 magnetic insulators of 3d metals, HSE06 missed the measured gap, mostly an edge of absorption, by 0.7 eV on average, and was usually too wide."}, "notes": ["The least direct gap is taken within one spin.", "HSE06's band edges were sought on its k-mesh, at points where the ground state's bands lie at or near their edges, and where its own levels pointed to a narrower gap. So a place that symmetry doesn't fix is usually taken from those bands, and is only rough.", "Excitations within a partly filled d shell can absorb light far below this gap.", "Coordinates of k are in the reciprocal axes of the conventional cell.", "The remaining notes are on the crystal's structure and ground state.", "r²SCAN+U can choose the wrong magnetic order, or give one to a crystal that really has none.", "With a U, an order of the d orbitals can distort a crystal far more than it really does."], "caution": "The crystal's structure or ground state is in some doubt; see the notes after the results.", "structure": {"cell": {"a": 11.942, "b": 7.858, "c": 7.214, "beta": 118.21}, "sites": [["Ba", "4e", 0, 0.6681, 0.25], ["Ba", "8f", 0.2055, 0.0378, 0.6635], ["Co", "4e", 0, 0.2578, 0.25], ["O", "4c", 0.25, 0.25, 0], ["O", "4e", 0, 0.0153, 0.25], ["O", "8f", 0.1181, 0.3615, 0.4889]], "relaxed_in": "r²SCAN+U (U = 2.3 eV on Co)", "starting_structure": "a guess, made by putting other elements into another crystal's structure, and relaxing or resizing it with learned potentials"}, "values": {"band_gap_eV": 3.4, "gap_type": "indirect", "valence_top_at": "zone-boundary point k = (1, 0, 0)", "conduction_bottom_at": "near k = (0.6, 0, −0.32)", "least_direct_gap_eV": 3.49, "least_direct_gap_at": "near k = (0.6, 0, −0.32)", "sizes_of_the_largest_moments_within_atomic_spheres_μB": {"Co": 2.37, "O": 0.15}}, "ground_state": {"method": "r²SCAN+U", "program": "dft", "energy_above_hull_meV_per_atom": 17, "band_gap_eV": 2.52, "magnetic_order": "ferromagnetic", "kind_of_order_is_decided_in_this_method": false}, "notes_on_the_results": {"notes": ["Both edges belong to the minority spin.", "The remaining notes are on the crystal's structure and ground state.", "The crystal's relaxation began in space group R-3c with 16 atoms in the primitive cell, and didn't keep that symmetry.", "The magnetic order is undecided, since the lowest states are too close to rank with confidence.", "The gap depends on the order: in r²SCAN+U and on the same k-points, another state, with opposed spins and no net moment, has a gap that is 0.09 eV wider."]}, "run_times": {"this_property": ["HSE06 single point with band energies (16 atoms, 3×3×3 k-mesh, bands at 7 k-points, spin-polarised): 66 s on 16 vCPUs (AMD EPYC)."]}}